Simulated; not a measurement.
{"formula": "Rb4Np3O10", "space_group": "I4/mmm", "property": "electric field gradients and quadrupole couplings", "method": {"name": "r²SCAN+U (U = 1 eV on Np)", "program": "dft", "known_error": "In our tests on 74 crystals, none a known magnet or with a U, 83 quadrupole couplings lay typically 10% from the measured ones, but small ones can be far off, and in four salts with nearly degenerate d orbitals Fe's Mössbauer splittings were mostly 1.6 to 3 times too large."}, "notes": ["The gradients are for atoms at rest. Vzz is the tensor's principal value of largest size. A coupling is the size of eQVzz/h, for the isotope's tabulated quadrupole moment Q (Stone, IAEA, INDC(NDS)-0833, 2021). A site's number counts its element's sites in the structure's order.", "Spin–orbit coupling is left out, which can move the gradients at and beside Np. In our tests it moved some heavy elements' by next to nothing, and Bi's in Bi₂Se₃ by over half.", "The gradients are those of the magnetic state, whose order, uneven filling of the orbitals or slight distortion can give a site a gradient or an asymmetry that the structure's symmetry forbids. Where it makes a site's atoms differ, the largest is given. An NQR line leaves out the hyperfine field of that order, which would split it.", "The remaining notes are on the crystal's structure and ground state.", "The ground state's moments on neptunium are the spins alone, without the orbital moments that spin–orbit coupling brings. The real moments on neptunium, and their order, may be quite different, or they may vanish.", "r²SCAN+U can choose the wrong magnetic order, or give one to a crystal that really has none."], "caution": "Some of these results are doubtful; see the notes after them.", "structure": {"cell": {"a": 4.335, "c": 31.284}, "sites": [["Rb", "4e", 0, 0, 0.2934], ["Rb", "4e", 0, 0, 0.4304], ["Np", "2a", 0, 0, 0], ["Np", "4e", 0, 0, 0.139], ["O", "4c", 0, 0.5, 0], ["O", "4e", 0, 0, 0.0763], ["O", "4e", 0, 0, 0.2], ["O", "8g", 0, 0.5, 0.1394]], "relaxed_in": "r²SCAN+U (U = 1 eV on Np)", "starting_structure": "a calculated one from the Alexandria database"}, "values": {"sites": {"Rb1": {"Vzz_1e21_V_per_m2": -1.38, "asymmetry": 0.0, "Vzz_axis": "along c (towards a neighbouring O)", "isotope": "87Rb", "quadrupole_coupling_size_MHz": 4.46, "highest_NQR_line_MHz": 2.23}, "Rb2": {"Vzz_1e21_V_per_m2": -1.27, "asymmetry": 0.0, "Vzz_axis": "along c", "isotope": "87Rb", "quadrupole_coupling_size_MHz": 4.11, "highest_NQR_line_MHz": 2.05}, "Np1": {"Vzz_1e21_V_per_m2": null}, "Np2": {"Vzz_1e21_V_per_m2": null}, "O1": {"Vzz_1e21_V_per_m2": -2.31, "asymmetry": 0.2, "isotope": "17O", "quadrupole_coupling_size_MHz": 1.43, "highest_NQR_line_MHz": 0.426}, "O2": {"Vzz_1e21_V_per_m2": 4.05, "asymmetry": 0.01, "isotope": "17O", "quadrupole_coupling_size_MHz": 2.51, "highest_NQR_line_MHz": 0.753}, "O3": {"Vzz_1e21_V_per_m2": 3.46, "asymmetry": 0.0, "isotope": "17O", "quadrupole_coupling_size_MHz": 2.14, "highest_NQR_line_MHz": 0.643}, "O4": {"Vzz_1e21_V_per_m2": 3.72, "asymmetry": 0.87, "isotope": "17O", "quadrupole_coupling_size_MHz": 2.3, "highest_NQR_line_MHz": 0.622}}}, "ground_state": {"method": "r²SCAN+U", "program": "dft", "energy_above_hull_meV_per_atom": 39, "magnetic_order": "ferromagnetic", "kind_of_order_is_decided_in_this_method": false}, "notes_on_the_results": {"notes": ["In 10²¹ V/m², Vzz comes out as +47.1 (asymmetry 0.00) at Np1 and +28.7 (asymmetry 0.07) at Np2. That isn't given as a value, since the f shell may be partly filled, and this calculation can't be relied on for which of its orbitals are filled.", "At O1, O2, O3 and O4, a coarser mesh of k-points may change the gradient by up to a quarter, or by 0.04 × 10²¹ V/m² where it is small.", "Where the asymmetry is near 1, Vzz's sign and axis say little.", "The remaining notes are on the crystal's structure and ground state.", "The magnetic order is undecided, since the lowest states are too close to rank with confidence.", "The electrons with a U may settle in several states, and this is the lowest that a search found in this cell.", "The crystal comes out as a metal with its U, which suits insulators: a U favours moments, and an order of charges or orbitals that would open a gap can be missed."]}, "run_times": {"this_property": ["r²SCAN+U single point with electric field gradients, 2 runs (17 atoms, spin-polarised): 75 s (336 k-points) and 4.2 min (726 k-points) on 16 vCPUs (Intel Xeon)."]}}